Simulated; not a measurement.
{"formula": "Ho3SbO3", "space_group": "C2/m", "property": "dielectric response", "method": {"name": "r²SCAN perturbation theory, at 0 K", "program": "our DFT code", "known_error": "In our tests against measurements, in r²SCAN, electronic permittivities of main-group and closed-shell compounds were typically 4% too high (65 crystals), and static ones from 20 to 40 were 16% off (20, mostly measured at room temperature); in oxides with 4f in the core, three electronic ones were within 7% and four static ones under 30 were 1 to 22% off."}, "notes": ["In our tests on crystals that have gaps under 1.5 eV and no Pb or Bi, the electronic permittivity was up to 40% off.", "The indices and the reflectance, at normal incidence, hold well below the gap and above the vibrations, and the polarisability is by Clausius and Mossotti's relation. A single permittivity is a mean over directions, and the single index and the reflectance follow from the mean electronic permittivity. The principal indices are listed lowest first, and the birefringence is their spread.", "Tensors have x along a and y in the plane of a and b, and a Born tensor is that of the atom at its site's listed position, with a row for each direction of the field. An element's sites are numbered in the structure's order.", "The listed frequencies are harmonic, at Γ and transverse, with each degenerate set given once. Stability away from Γ wasn't calculated.", "The values leave out spin–orbit coupling.", "The remaining notes are on the crystal's structure and ground state.", "Ho is calculated as trivalent, with its 4f electrons held in the core, so their moment and levels are left out. Its PAW file is pslibrary's, regenerated with an added f projector that was set by agreement with VASP.", "The ground state's values with spin–orbit coupling are our DFT code's without it, plus the changes that VASP finds in r²SCAN, since our DFT code can't add it with our PAW files that hold 4f electrons in the core."], "caution": "Some of these results are doubtful; see the notes after them.", "values": {"static_permittivity": 24.4, "electronic_permittivity": 8.01, "ionic_permittivity": 16.4, "refractive_index": 2.83, "principal_refractive_indices": [2.5, 2.656, 3.274], "birefringence": 0.775, "reflectance_below_the_gap": 0.228, "electronic_polarisability_Å3_per_formula_unit": 21.2, "static_permittivity_tensor": [[19.2, 0, -0.9], [0, 28.3, 0], [-0.9, 0, 25.7]], "electronic_permittivity_tensor": [[6.29, 0, 0.17], [0, 10.7, 0], [0.17, 0, 7.02]], "born_charges_e": [{"site": "Ho1", "mean": 3.95, "tensor": [[4.35, 0, 0.01], [0, 4.44, 0], [0.08, 0, 3.06]]}, {"site": "Ho2", "mean": 4.22, "tensor": [[3.07, 0, 0.36], [0, 4.69, 0], [0.37, 0, 4.92]]}, {"site": "Ho3", "mean": 4.23, "tensor": [[4.49, 0, -0.46], [0, 4.65, 0], [-0.2, 0, 3.54]]}, {"site": "Sb", "mean": -2.92, "tensor": [[-2.16, 0, -0.1], [0, -4.12, 0], [-0.07, 0, -2.48]]}, {"site": "O1", "mean": -3.06, "tensor": [[-3.93, 0, -0.22], [0, -3.21, 0], [-0.42, 0, -2.05]]}, {"site": "O2", "mean": -3.05, "tensor": [[-3.78, 0, 0.37], [0, -3.07, 0], [0.32, 0, -2.29]]}, {"site": "O3", "mean": -3.37, "tensor": [[-2.05, 0, 0.04], [0, -3.38, 0], [-0.07, 0, -4.69]]}], "infrared_active_frequencies_cm-1": [74, 76, 98, 102, 105, 112, 126, 138, 156, 231, 262, 364, 388, 406, 425, 428, 489, 539], "permittivity_that_each_adds": [0.02, 0.31, 3.09, 2.68, 0.64, 1.37, 0.79, 0.48, 0.76, 0.66, 1.19, 1.83, 0.27, 1.15, 0.79, 0.0, 0.19, 0.12], "other_optical_frequencies_cm-1": [53, 69, 80, 92, 102, 110, 111, 117, 126, 145, 164, 171, 266, 336, 389, 399, 403, 424, 487, 495, 558], "highest_polar_longitudinal_frequency_cm-1": 590}, "structure": {"cell": {"a": 12.964, "b": 3.83, "c": 11.606, "beta": 118.51}, "sites": [["Ho", "4i", 0.1205, 0, 0.4414], ["Ho", "4i", 0.129, 0, 0.9005], ["Ho", "4i", 0.344, 0, 0.7934], ["Sb", "4i", 0.3806, 0, 0.3189], ["O", "4i", 0.0629, 0, 0.1938], ["O", "4i", 0.3106, 0, 0.5911], ["O", "4i", 0.3374, 0, 0.9862]], "relaxed_in": "r²SCAN", "starting_structure": "a measured one from the Crystallography Open Database"}, "ground_state": {"method": "r²SCAN", "program": "our DFT code", "energy_above_hull_meV_per_atom": 37, "magnetic_order_without_4f_moments": "none"}, "notes_on_the_results": {"notes": ["The k-mesh may be coarse for the vibrations. It wasn't refined further, since a small error in their forces would change the static permittivity by under 4%.", "The least direct gap is only 1.18 eV in r²SCAN, whose gaps are usually too narrow, so the electronic permittivity and the figures that grow with it may be too large. In our tests r²SCAN's ε∞ was 7% above measurement in GaAs, but 29% in Cu₂O, whose band edge has d states.", "Of the 16.4 that the ions add to the mean permittivity, 3.09 comes from the vibration at 98 cm⁻¹ (kinetic energy 63% Sb and 36% Ho), 2.68 from that at 102 cm⁻¹ (58% Ho, 29% Sb and 13% O) and 1.83 from that at 364 cm⁻¹ (93% O). The lowest vibration that adds 0.1 or more is at 76 cm⁻¹ (95% Ho), and adds 0.31. The polar vibrations' mean frequency, weighted by what each adds and taken over inverse squares, is 130 cm⁻¹.", "The lowest optical vibration's kinetic energy is 81% Ho and 16% Sb, and the highest one's 99% O.", "The structure's symmetry forbids piezoelectricity.", "The remaining notes are on the crystal's structure and ground state.", "At its size, the gap in r²SCAN is typically 20 to 40% too narrow, by our tests, and can be under half the real one."]}, "run_times": {"this_property": ["Our DFT code, r²SCAN DFPT Γ-point phonons, permittivity and Born charges with their ground state (14 atoms, 108 k-points, 1,152-point k-mesh for the field's response in a reduced basis): 28 min on 16 vCPUs (Intel Xeon)."]}}